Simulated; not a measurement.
{"formula": "CaCdF4", "space_group": "P4/mmm", "property": "band gap", "method": {"name": "HSE06, without phonons or spin–orbit coupling, but for the values that name the coupling", "program": "dft"}, "values": {"band_gap_eV": 6.38, "gap_type": "indirect", "valence_top_at": "A", "conduction_bottom_at": "Γ", "least_direct_gap_eV": 6.6, "least_direct_gap_at": "Γ", "band_gap_with_spin_orbit_eV": 6.37}, "structure": {"cell": {"a": 3.829, "c": 5.415}, "sites": [["Ca", "1a", 0, 0, 0], ["Cd", "1d", 0.5, 0.5, 0.5], ["F", "4i", 0, 0.5, 0.2507]], "relaxed_in": "r²SCAN", "starting_structure": "a calculated one from the Alexandria database"}, "ground_state": {"method": "r²SCAN", "program": "dft", "energy_above_hull_meV_per_atom": 2, "band_gap_eV": 4.98, "magnetic_order": "none"}, "notes_on_the_results": {"notes": ["The gap with spin–orbit coupling is HSE06's, less the 0.01 eV that the coupling takes from the gap in r²SCAN on this structure."], "on_the_method": {"known_error": "In our tests on 19 halides to which it gave over 6 eV, HSE06 was 2 eV narrower than the measured gap on average."}}, "run_times": {"this_property": ["HSE06 single point with band energies (6 atoms, 64 k-points, bands at 2 k-points): 3 s on 16 vCPUs (AMD EPYC).", "r²SCAN+SOC single point with band energies (6 atoms, 108 k-points, with a search for the band edges over many further k-points): 4 s on 16 vCPUs (AMD EPYC).", "Together these used 1.9 vCPU-minutes.", "Of these, the runs added for a study of the band edges with spin–orbit coupling (methods run: r²SCAN+SOC) used 64 vCPU-seconds.", "A calculation may also rest on runs that weren't added for it."]}}